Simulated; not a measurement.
{"formula": "Rb2In2Sb2O", "space_group": "C2/m", "property": "spin–orbit splittings at the band edges", "method": {"name": "r²SCAN with spin–orbit coupling", "program": "dft", "known_error": "In our tests on 11 semiconductors with no atom heavier than tellurium, r²SCAN's split-off energies were typically 5% under the measured ones (in Carrier and Wei, arXiv:cond-mat/0403409), while its gaps are usually too narrow, and its spin splittings have had only one test against measurement (Sakano et al., arXiv:1205.3005)."}, "notes": ["The bands, and so the gap, were made self-consistent with spin–orbit coupling, with no atom moved.", "The crystal has an inversion, which with time reversal keeps every level twofold, so no band's spins are split.", "Coordinates of k are in the reciprocal axes of the conventional cell.", "The remaining notes are on the crystal's structure and ground state.", "The gap of an oxide of Zn, Cd, In or tetravalent Sn in r²SCAN+rVV10 is often half the real one.", "With spin–orbit coupling a gap in r²SCAN+rVV10 is usually too narrow, so it needn't be nearer the real one than the gap without."], "structure": {"cell": {"a": 13.444, "b": 4.54, "c": 8.191, "beta": 121.15}, "sites": [["Rb", "4i", 0.4557, 0, 0.7126], ["In", "4i", 0.1727, 0, 0.0678], ["Sb", "4i", 0.1909, 0, 0.7254], ["O", "2a", 0, 0, 0]], "relaxed_in": "r²SCAN+rVV10", "starting_structure": "a calculated one from the Alexandria database"}, "values": {"r²SCAN_gap_without_the_coupling_eV": 0.9, "r²SCAN_gap_with_the_coupling_eV": 0.75, "valence_top_at": "Γ", "conduction_bottom_at": "near k = (1.17, 0, −0.25)", "valence_spin_splitting_meV": 0, "valence_spin_splitting_coefficient_α_eV_Å": 0, "conduction_spin_splitting_meV": 0, "conduction_spin_splitting_coefficient_α_eV_Å": 0}, "ground_state": {"method": "r²SCAN+rVV10", "program": "dft", "energy_above_hull_meV_per_atom": 26, "magnetic_order": "none"}, "notes_on_the_results": {"notes": ["Without the coupling, neither edge is a threefold level that lies clear of the other bands, so no split-off energy is given."]}, "run_times": {"this_property": ["r²SCAN single point, 2 runs (7 atoms): 11 s (45 k-points) and 23 s (192 k-points) on 4 vCPUs (Intel Xeon).", "r²SCAN single point with band energies (7 atoms, 108 k-points, bands at 166 k-points): 12 s on 16 vCPUs (Intel Xeon).", "r²SCAN single point with band energies, 2 runs (7 atoms, 108 k-points): 18 s (bands at 11 k-points) and 22 s (bands at 33 k-points) on 4 vCPUs (Intel Xeon).", "r²SCAN+SOC single point with band energies (7 atoms, 72 k-points, with a search for the band edges over many further k-points): 12 s on 16 vCPUs (Intel Xeon).", "Together these used 11 vCPU-minutes."]}}